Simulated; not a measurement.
{"material": "amorphous Al₄₄Y₂₃Hf₁₉Ti₁₄ oxide", "nominal_atomic_percent": {"Al": 16.51, "Hf": 7.13, "O": 62.48, "Ti": 5.25, "Y": 8.63}, "how_its_cells_were_made": "The learned potential PET-MAD-S 1.6 cooled 6 melts of about 101 atoms (starting temperature 3200 to 4000 K) at 71 to 87 K/ps, with its pressure corrected to DFT's, to 45% of their starting temperature, and then to 300 K in a few ps. VASP, in r²SCAN+rVV10 without spin, then relaxed each glass's atoms and volume at 0 K. Springs kept the hot anions from pairing. So fast a quench leaves more disorder than a real glass has, and the composition may really crystallise or unmix.", "cell": "Number 1 of 6. One cell's values scatter about the glass's.", "atoms_in_the_cell": {"Al": 17, "Hf": 7, "O": 63, "Ti": 5, "Y": 9}, "structure": {"method": "A learned potential's quench, last relaxed in r²SCAN+rVV10 by our DFT code.", "cubic_cell_side_angstrom": 10.704, "positions_angstrom": {"Al": [[4.51, 0.36, 7.7], [3.71, 9.36, 5.09], [5.8, 2.53, 5.97], [0.43, 5.68, 2.29], [0.23, 8.86, 1.48], [5.57, 5.8, 5.36], [8.23, 4.17, 6.1], [7.13, 8.33, 5.54], [10.54, 6.3, 7.73], [9.66, 6.31, 5.08], [0.93, 4.39, 10.07], [3.85, 5.01, 2.57], [7.79, 9.95, 0.39], [3.48, 4.23, 5.86], [1.98, 2.45, 7.69], [4.22, 1.62, 3.95], [8.73, 4.39, 9.18]], "Hf": [[10.31, 9.0, 4.76], [2.56, 10.37, 9.79], [6.3, 2.54, 1.35], [1.23, 8.67, 7.53], [5.59, 7.96, 2.58], [7.21, 0.21, 3.57], [10.38, 1.4, 9.78]], "O": [[10.66, 7.49, 6.24], [2.16, 8.71, 5.73], [1.66, 6.5, 7.64], [6.37, 4.19, 5.83], [4.82, 3.84, 1.72], [7.02, 6.87, 1.44], [10.24, 7.84, 8.68], [7.53, 4.03, 1.98], [7.35, 9.31, 6.99], [5.15, 1.09, 2.37], [4.2, 5.02, 4.3], [5.77, 1.54, 7.42], [9.32, 1.19, 7.69], [7.74, 5.69, 9.74], [9.32, 5.97, 2.04], [4.68, 10.22, 9.3], [0.89, 2.21, 6.28], [0.55, 9.49, 3.09], [6.3, 7.05, 6.4], [4.53, 9.67, 6.65], [0.7, 10.46, 8.95], [2.91, 0.99, 8.07], [4.48, 6.4, 1.6], [7.43, 8.72, 9.78], [3.08, 3.86, 7.65], [10.33, 5.21, 9.15], [2.41, 5.34, 9.96], [2.7, 2.52, 3.31], [0.39, 4.34, 0.98], [8.64, 7.82, 4.77], [6.25, 3.29, 10.22], [8.9, 10.57, 4.64], [7.95, 1.45, 2.19], [6.28, 9.2, 4.26], [4.07, 2.59, 5.54], [9.08, 2.94, 10.19], [3.97, 7.99, 3.96], [1.83, 4.53, 5.37], [7.97, 3.64, 7.81], [10.64, 10.03, 6.46], [1.06, 2.83, 9.16], [0.22, 1.55, 3.84], [8.72, 0.28, 9.94], [8.77, 2.58, 5.45], [3.35, 0.78, 0.6], [0.14, 4.15, 3.44], [0.27, 1.33, 0.93], [9.28, 9.12, 1.02], [4.36, 8.9, 1.08], [2.25, 5.76, 2.53], [6.05, 1.5, 4.58], [6.3, 6.46, 3.83], [8.47, 5.11, 4.47], [4.03, 5.86, 6.5], [4.65, 6.49, 9.18], [6.71, 9.67, 1.84], [3.37, 0.08, 4.14], [6.46, 0.74, 0.09], [1.68, 9.51, 0.75], [9.52, 5.36, 6.62], [0.23, 6.8, 3.9], [2.61, 8.51, 9.04], [0.55, 7.17, 1.05]], "Ti": [[3.21, 5.69, 8.27], [1.22, 3.05, 4.36], [7.75, 5.63, 2.81], [4.96, 10.61, 0.81], [9.9, 1.3, 5.92]], "Y": [[1.79, 0.56, 2.44], [5.84, 5.39, 0.06], [8.99, 7.09, 0.09], [9.02, 9.63, 8.22], [9.71, 2.87, 2.03], [2.73, 7.29, 0.52], [7.31, 1.86, 8.94], [5.75, 8.3, 8.26], [2.31, 6.64, 4.72]]}}, "density": {"method": "The volume that VASP's r²SCAN+rVV10 gave after the learned potential's quench.", "known_error": "It was 4% from the measured density (root mean square) in 45 oxide glasses and dense films.", "g_per_cm3": 5.08}, "thermal_conductivity": {"method": "Calculated by the harmonic theory of Allen and Feldman, in r²SCAN+rVV10 without spin, by our plane-wave PAW DFT code. That relaxed the cell's atoms again at its volume, to 0.003 eV/Å, and found its force constants by perturbation theory, at 500 eV and Γ. They were interpolated to 4×4×4 wavevectors, with the long-ranged forces of the Born charges. A mode's diffusivity sums its couplings to the others by the heat flux, and we gave that sum's delta function a Gaussian's standard deviation of 1.3 meV, which is four spacings of the lower half of the modes. The modes have Bose–Einstein statistics, and the structure is frozen at every temperature. Anharmonicity, the long free paths of sound waves, any electrons' heat and a film's interfaces are left out.", "known_error": "It usually reads low, and it failed its check on films. For about 55 bulk oxide glasses at room temperature, it gave a median 0.8 of the measured value, and 0.65 to 1.1 for eight in ten. About a quarter of those were measured as diffusivities, which we multiplied by our own heat capacities. For 19 oxide and nitride films the median was 0.8 too, but that range was 0.5 to 1.6, and it predicted the changes between one laboratory's films no better than assuming none. In–Zn and In–Ga–Zn oxides read 0.45 to 0.75, and no oxide of Hf or Zr could be checked. Other temperatures are nearly unchecked, and the cold values can be much lower still, as Si₃N₄'s was at 100 K.", "at_300_k_w_per_m_k": 0.979, "along_x_y_and_z_at_300_k_w_per_m_k": [1.04, 0.951, 0.942], "by_temperature_w_per_m_k": {"100 K": 0.423, "150 K": 0.625, "200 K": 0.78, "250 K": 0.895, "300 K": 0.979, "400 K": 1.09, "500 K": 1.15, "600 K": 1.19}}, "dielectric_response": {"method": "Perturbation theory in r²SCAN+rVV10 by our DFT code, on a shifted 2×2×2 mesh, with the ions' part from the harmonic modes at Γ. One soft mode can dominate that part in a cell.", "known_error": "These weren't themselves checked against measurements. In 356 oxide cells both constants were a median 2% above those of a method in VASP, whose static constant erred by about 25% against measured oxides. That one was 1.6 to 1.8 times too high for five of nine films with much La or Zr, and only 0.4 to 0.6 of the four highest measured constants, those of Nb₂O₅, SrTa₂O₆, LaLuO₃ and a bismuth borate.", "electronic_dielectric_constant": 3.65, "static_dielectric_constant": 13.6, "mean_born_charges_e": {"Al": 2.94, "Hf": 4.67, "O": -2.19, "Ti": 4.36, "Y": 3.72}}, "run_times": ["r²SCAN+rVV10 relaxation, perturbation theory with a field and Allen–Feldman sums in our DFT code (101 atoms): 539 s on 16 vCPUs (AMD EPYC)."]}